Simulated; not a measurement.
{"formula": "Co2NiZnN", "space_group": "P4/mmm", "property": "Bader charges", "method": {"name": "r²SCAN, with Bader's analysis of the density", "program": "our DFT code", "known_error": "In our tests on over 100 crystals, our DFT code's and VASP's mean charges of an element differed by 0.01 e in the median, and by about 0.3 e at most, in perchlorates, where our DFT code's match a calculation with all the electrons."}, "notes": ["A Bader charge is not an oxidation state: in a salt it's usually smaller, and in an alloy it also counts how the atoms share the space.", "Our own script averages the atoms' charges, and gives any maximum of the density on a bond between two like atoms of a non-metal or metalloid to those atoms.", "Electrons between the atoms, as in an electride, count as an atom's unless the density has a maximum there.", "The remaining notes are on the crystal's structure and ground state.", "r²SCAN can give a metal moments that are too large, or that the real one lacks, and can choose the wrong order.", "r²SCAN puts the magnetic metals Cr, Fe and Co too low in energy beside many of their compounds, so this crystal's energy above the hull may be too high."], "values": {"mean_charges_e": {"Co": 0.42, "Ni": 0.25, "Zn": 0.26, "N": -1.35}, "mean_basin_volumes_Å3": {"Co": 10.6, "Ni": 10.8, "Zn": 12.2, "N": 7.8}}, "structure": {"cell": {"a": 3.729, "c": 3.741}, "sites": [["Co", "2e", 0, 0.5, 0.5], ["Ni", "1a", 0, 0, 0], ["Zn", "1c", 0.5, 0.5, 0], ["N", "1b", 0, 0, 0.5]], "relaxed_in": "r²SCAN", "starting_structure": "a calculated one from the Alexandria database"}, "ground_state": {"method": "r²SCAN", "program": "our DFT code", "energy_above_hull_meV_per_atom": 16, "magnetic_order": "ferromagnetic"}, "run_times": {"this_property": ["Our DFT code, r²SCAN single point with Bader charges (5 atoms, 1,694 k-points, spin-polarised): 42 s on 4 vCPUs (AMD EPYC)."]}}